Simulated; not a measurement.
{"formula": "Cu2ZnGeS4", "space_group": "Pmn2_1", "property": "point defect", "of": {"defect": "Li on Zn's site"}, "method": {"name": "HSE06 supercell at one k-point, with the atoms held where r²SCAN left them after a search in PBEsol, and corrected for its size", "program": "VASP 6.6.1, with our DFT code for the band gap and the permittivities, and pydefect 0.10.1 for the correction", "known_error": "Only two deep acceptors' levels were checked, which were 0.06 and 0.13 eV deeper than measured."}, "notes": ["Charges from +1 to −1 were calculated, in a supercell of 64 atoms whose images lie 11.6 Å apart. There, at one mean-value k-point, away from Γ, VASP relaxed six defect structures with PBEsol, and then, with r²SCAN, the best at each charge that the defect held. A relaxation stops, often at its first step in the second functional, once it is predicted to gain under 4 meV more in the first or 8 meV in the second, and that gain is counted. One that runs out of steps may have up to 50 meV left. The size correction (after Kumagai and Oba) uses a static permittivity of 9.3 to 10.2 by axis.", "Only the nearest neighbours are listed, so longer bonds may be left out.", "A shallow level's depth isn't the hybrid's own, since the model takes its mass and permittivity from the study in r²SCAN.", "The remaining notes are on the crystal's structure and ground state.", "A real form can lie above another if it is made at high pressure or temperature. DFT can also misrank two forms, as r²SCAN puts rutile above anatase, and hcp Co above bcc.", "r²SCAN puts Cu's and Ag's filled d levels too high, so such a compound's gap is typically 0.6 to 1.1 eV too narrow, and can close."], "caution": "Some of these results are doubtful; see the notes after them.", "structure": {"cell": {"a": 7.414, "b": 6.482, "c": 6.17}, "sites": [["Cu", "4b", 0.2492, 0.17, 0], ["Zn", "2a", 0, 0.3437, 0.4924], ["Ge", "2a", 0, 0.6672, 0.9924], ["S", "2a", 0, 0.341, 0.8723], ["S", "2a", 0, 0.678, 0.3571], ["S", "4b", 0.2441, 0.8379, 0.8686]], "relaxed_in": "r²SCAN", "starting_structure": "a calculated one from the Materials Project"}, "values": {"host_band_gap_eV": 1.77, "stable_charges": [0, -1], "transition_levels": [{"charges": "0/-1", "above_valence_band_eV": 0.09, "below_conduction_band_eV": 1.68, "kind": "shallow acceptor"}]}, "ground_state": {"method": "r²SCAN", "program": "our DFT code", "energy_above_hull_meV_per_atom": 6, "magnetic_order": "none"}, "notes_on_the_results": {"notes": ["VASP then ran HSE06 on two of the defect's structures and on the perfect cell, with the atoms held. Those are the states that were stable in r²SCAN or might become so, and the hybrid hasn't tested any other charge. The valence-band top is the perfect cell's highest level, moved by r²SCAN's step from its k-point to the true top, and the gap of 1.8 eV is HSE06's by our DFT code.", "As the Fermi level rises through the gap, the defect's charge goes from 0 to −1. (0/−1) is shallow: no deeper state of its hole was found, and a hydrogen-like model with a calculated band mass of 0.64 free-electron masses binds it by roughly 0.091 eV. No positive state was found to be stable in the gap.", "Counting from the valence-band top, the study from r²SCAN's energies, in the same gap, has (0/−1) shallow, about 0.091 eV from the valence-band top by a hydrogen-like model.", "At a charge of −1, it has 4 S at 2.37 to 2.41 Å, where Zn had 4 S at 2.32 to 2.36 Å.", "In HSE06 some of the charge is in a band at a charge of 0, so that state is left out.", "These further numbers aren't settled. A state at a charge of 0 isn't counted, since some of the charge is in a band. If it is counted, then by HSE06's own states, at 0 and −1, (0/−1) lies 0.16 eV above the valence-band top. The energy of so spread a hole depends on the cell. At its one k-point, the perfect crystal's highest filled level lies 0.15 eV below the valence-band top, and the hole gains up to 0.11 eV by exchange with itself.", "The remaining notes are on the crystal's structure and ground state.", "The crystal lies 6 meV per atom above another structure of this formula, one from our own calculations in space group I-4."]}, "run_times": {"this_property": ["Our DFT code, r²SCAN single point (16 atoms, 36 k-points): 16 s on 4 vCPUs (AMD EPYC).", "Our DFT code, HSE06 single point with band energies (16 atoms, 54 k-points, bands at 1 k-point): 2.0 min on 16 vCPUs (AMD EPYC).", "Our DFT code, r²SCAN single point with band energies (16 atoms, 64 k-points, bands at 4 k-points): 22 s on 4 vCPUs (AMD EPYC).", "Our DFT code, r²SCAN DFPT Γ-point phonons, permittivity and Born charges with their ground state (16 atoms, 96 k-points, 294-point k-mesh for the density and further k-points of its own for the field's response): 3.4 min on 16 vCPUs (AMD EPYC).", "pydefect, finite-size charge corrections, 6 runs: 1 to 3 s each on 4 vCPUs, summing to 12 s.", "Its runs, timed or not, include those on the perfect crystal, and the semilocal search for the defect's structures."]}}